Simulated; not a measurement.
{"material": "amorphous Zn₇₄Mg₂₆ oxide", "nominal_atomic_percent": {"Mg": 13.0, "O": 50.0, "Zn": 37.0}, "how_its_cells_were_made": "The learned potential PET-MAD-S 1.6 cooled 6 melts of about 100 atoms (starting temperature 2400 to 2700 K) at 53 to 59 K/ps, with its pressure corrected to DFT's, to 45% of their starting temperature, and then to 300 K in a few ps. VASP, in r²SCAN+rVV10 without spin, then relaxed each glass's atoms and volume at 0 K. Springs kept the hot anions from pairing. So fast a quench leaves more disorder than a real glass has, and the composition may really crystallise or unmix.", "cell": "Number 4 of 6. One cell's values scatter about the glass's.", "atoms_in_the_cell": {"Mg": 13, "O": 50, "Zn": 37}, "structure": {"method": "A learned potential's quench, last relaxed in r²SCAN+rVV10 by our DFT code.", "cubic_cell_side_angstrom": 10.712, "positions_angstrom": {"Mg": [[3.67, 10.13, 8.31], [1.93, 9.24, 2.94], [1.34, 1.66, 7.51], [5.32, 9.43, 5.74], [10.57, 5.97, 10.69], [8.07, 4.39, 0.89], [7.42, 7.41, 4.47], [8.93, 5.09, 5.72], [8.36, 1.76, 4.73], [10.5, 9.05, 0.46], [5.96, 1.68, 6.31], [5.22, 1.39, 3.33], [1.83, 7.65, 9.16]], "O": [[9.65, 5.38, 1.61], [1.67, 6.54, 0.09], [5.64, 3.26, 7.39], [1.23, 9.46, 9.9], [7.63, 4.65, 9.79], [8.06, 7.92, 2.64], [1.21, 7.45, 7.26], [4.64, 3.98, 10.18], [6.73, 1.62, 9.93], [4.09, 0.4, 9.96], [0.04, 1.67, 6.01], [9.08, 3.57, 4.27], [5.19, 0.08, 7.21], [1.53, 9.89, 4.69], [6.6, 4.77, 2.1], [6.25, 7.23, 0.14], [7.14, 5.57, 5.06], [5.82, 6.21, 7.93], [1.04, 4.67, 5.69], [9.61, 7.61, 10.24], [6.49, 0.08, 2.2], [1.73, 0.31, 1.9], [5.58, 7.69, 3.56], [2.48, 3.12, 7.4], [2.35, 7.21, 3.76], [2.16, 10.62, 7.22], [4.01, 6.01, 1.34], [9.29, 0.29, 3.77], [8.88, 2.6, 1.07], [7.26, 9.22, 8.73], [7.85, 1.07, 6.55], [7.1, 8.68, 5.89], [4.31, 2.4, 1.85], [3.22, 2.17, 4.49], [8.74, 6.51, 7.26], [9.37, 10.66, 0.9], [9.96, 9.57, 6.85], [6.47, 2.31, 4.46], [4.57, 10.5, 4.29], [0.11, 4.78, 9.16], [0.48, 8.25, 2.08], [3.94, 8.14, 6.11], [8.54, 3.72, 7.25], [3.71, 8.3, 9.11], [0.7, 2.6, 2.92], [3.03, 5.57, 8.46], [10.53, 1.27, 8.79], [4.2, 5.16, 5.4], [9.84, 6.73, 4.73], [3.52, 8.91, 1.56]], "Zn": [[6.13, 0.06, 8.95], [2.28, 6.96, 1.85], [0.38, 10.04, 8.31], [10.53, 10.56, 5.24], [1.04, 6.34, 4.77], [2.53, 1.97, 2.65], [4.12, 6.83, 4.52], [3.12, 5.35, 10.38], [4.8, 2.02, 10.65], [5.87, 4.94, 6.36], [9.82, 1.6, 10.46], [5.06, 9.38, 2.72], [7.11, 7.53, 7.49], [4.05, 6.98, 7.62], [9.97, 3.74, 2.49], [4.75, 4.28, 1.66], [8.06, 9.96, 7.02], [5.94, 5.57, 9.75], [7.0, 4.07, 3.87], [2.92, 0.45, 5.27], [10.59, 0.8, 2.36], [0.35, 3.09, 4.8], [4.43, 7.92, 0.13], [8.2, 9.82, 2.65], [2.66, 10.31, 0.32], [1.33, 4.85, 7.7], [9.08, 5.13, 8.54], [6.38, 6.77, 2.04], [7.13, 3.14, 8.63], [9.83, 7.07, 2.73], [7.85, 8.03, 10.14], [2.09, 8.73, 6.14], [7.55, 1.08, 0.93], [4.02, 3.79, 8.27], [10.11, 7.63, 6.63], [9.35, 2.02, 7.38], [2.97, 3.75, 5.55]]}}, "density": {"method": "The volume that VASP's r²SCAN+rVV10 gave after the learned potential's quench.", "known_error": "It was 4% from the measured density (root mean square) in 45 oxide glasses and dense films.", "g_per_cm3": 4.78}, "thermal_conductivity": {"method": "Calculated by the harmonic theory of Allen and Feldman, in r²SCAN+rVV10 without spin, by our plane-wave PAW DFT code. That relaxed the cell's atoms again at its volume, to 0.003 eV/Å, and found its force constants by perturbation theory, at 500 eV and Γ. They were interpolated to 4×4×4 wavevectors, with the long-ranged forces of the Born charges. A mode's diffusivity sums its couplings to the others by the heat flux, and we gave that sum's delta function a Gaussian's standard deviation of 1 meV, which is four spacings of the lower half of the modes. The modes have Bose–Einstein statistics, and the structure is frozen at every temperature. Anharmonicity, the long free paths of sound waves, any electrons' heat and a film's interfaces are left out.", "known_error": "It usually reads low, and it failed its check on films. For about 55 bulk oxide glasses at room temperature, it gave a median 0.8 of the measured value, and 0.65 to 1.1 for eight in ten. About a quarter of those were measured as diffusivities, which we multiplied by our own heat capacities. For 19 oxide and nitride films the median was 0.8 too, but that range was 0.5 to 1.6, and it predicted the changes between one laboratory's films no better than assuming none. In–Zn and In–Ga–Zn oxides read 0.45 to 0.75, and no oxide of Hf or Zr could be checked. Other temperatures are nearly unchecked, and the cold values can be much lower still, as Si₃N₄'s was at 100 K.", "at_300_k_w_per_m_k": 0.803, "along_x_y_and_z_at_300_k_w_per_m_k": [0.801, 0.813, 0.794], "by_temperature_w_per_m_k": {"100 K": 0.469, "150 K": 0.605, "200 K": 0.697, "250 K": 0.76, "300 K": 0.803, "400 K": 0.854, "500 K": 0.882, "600 K": 0.898}}, "dielectric_response": {"method": "Perturbation theory in r²SCAN+rVV10 by our DFT code, on a shifted 2×2×2 mesh, with the ions' part from the harmonic modes at Γ. One soft mode can dominate that part in a cell.", "known_error": "These weren't themselves checked against measurements. In 356 oxide cells both constants were a median 2% above those of a method in VASP, whose static constant erred by about 25% against measured oxides. That one was 1.6 to 1.8 times too high for five of nine films with much La or Zr, and only 0.4 to 0.6 of the four highest measured constants, those of Nb₂O₅, SrTa₂O₆, LaLuO₃ and a bismuth borate.", "electronic_dielectric_constant": 3.84, "static_dielectric_constant": 16.1, "mean_born_charges_e": {"Mg": 1.97, "O": -2.0, "Zn": 2.01}}, "run_times": ["r²SCAN+rVV10 relaxation, perturbation theory with a field and Allen–Feldman sums in our DFT code (100 atoms): 589 s on 16 vCPUs (AMD EPYC)."]}